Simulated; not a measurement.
{"formula": "Ra2ScIrO6", "space_group": "Fm-3m", "property": "optical response and colour of a metal", "method": {"name": "r²SCAN", "program": "dft", "known_error": "In our tests on 21 metals, its reflectance near 633 nm missed the measured one by 4 percentage points in the median, but by 19 to 28 in copper, TiN and AuAl₂, and in an earlier test by 38 in VN."}, "notes": ["The spectrum is that of independent particles, without local fields or spin–orbit coupling. The free electrons' damping isn't calculated, but taken as 0.1 eV. The transitions between bands are smeared by 0.1 eV, and their lifetimes, which would smooth peaks and dips, are left out.", "A reflectance is a flat surface's at normal incidence, and the colour is that of its mirror reflection in daylight. They and ε are means over polarisations. The film is free-standing and has that mean ε, and the sunlight is AM1.5G. The sphere is far smaller than the wavelength, and a value for a range is a mean over photon energy. The dip is the lowest clear local minimum from 390 to 750 nm, and its place is only rough.", "These are the figures of the magnetic order that is given, and can change much with that order. The plasma energy and colour can be far off if the moments are false.", "The lowest plasmon is taken as the first energy at which ε₁ rises through zero with an ε₂ under 2, or under 5 if that zero is sharp. The strongest peak of energy loss can lie far higher.", "The remaining notes are on the crystal's structure and ground state.", "Nearly all the compounds of Ra from which the hull is built are copies of like elements' compounds, so a missing competing phase is likelier than usual.", "Without a U, r²SCAN can turn an insulating oxide or halide with moments into a metal.", "The magnetic orders were compared without spin–orbit coupling, which is strong on Ir, and can change which is lowest.", "r²SCAN can give a metal moments that are too large, or that the real one lacks, and can choose the wrong order."], "caution": "The crystal's structure or ground state is in some doubt; see the notes after the results.", "structure": {"cell": {"a": 8.246}, "sites": [["Ra", "8c", 0.25, 0.25, 0.25], ["Sc", "4a", 0, 0, 0], ["Ir", "4b", 0.5, 0.5, 0.5], ["O", "24e", 0.2584, 0, 0]], "relaxed_in": "r²SCAN", "starting_structure": "a guess, made by putting other elements into another crystal's structure, with its cell estimated from like compounds, by learned potentials and a fit to DFT's volumes"}, "values": {"unscreened_plasma_energy_of_free_electrons_eV": 1.72, "lowest_plasmon_eV": 0.95, "interband_onset_eV": null, "width_of_clear_window_above_plasmon_eV": 0.79, "reflectance_percent": {"450 nm": 12, "550 nm": 22, "633 nm": 21, "650 nm": 21}, "permittivity_at_633_nm": {"ε1": 6.1, "ε2": 2.7}, "dip_in_reflectance": {"wavelength_nm": 430, "reflectance_percent": 10}, "interband_ε2": {"0.5 eV": 3.5, "0.75 eV": 0.51, "1 eV": 0.09, "1.25 eV": 0.01, "1.5 eV": 0.03, "2 eV": 2.7, "3 eV": 1.4, "5 eV": 2.5}, "colour_CIELAB": {"L*": 54, "a*": -14, "b*": 12, "C*": 19}, "sunlight_absorbed_by_an_opaque_piece_percent": 78, "daylight_through_a_10_nm_film_percent": 68, "absorption_of_a_small_sphere_in_water_um2_per_um3": {"400 to 700 nm": 11, "700 to 1350 nm": 1.1}, "mean_interband_ε2_from_800_to_2500_nm": 0.45}, "ground_state": {"method": "r²SCAN", "program": "dft", "energy_above_hull_meV_per_atom": 0, "magnetic_order": "ferromagnetic"}, "notes_on_the_results": {"notes": ["With the transitions between bands, the lowest plasmon lies at 0.95 eV, where the mean ε₁ rises through zero and ε₂, with the free electrons' part, is 0.48.", "Up to 8 eV, the mean ε₂ of the transitions between bands has local peaks of 6.7 at 2.5 eV, 3.5 at 4.6 eV and 6.3 at 7.0 eV. It is already over 1 at 0.3 eV, the lowest energy that is looked at, so no onset is given. But it falls under 1 higher up. Counting only energies below 5 eV, it stays there longest from 0.66 eV, and that stretch ends at 1.73 eV. It stays under 1 from the plasmon up to 1.73 eV, which is a clear window of 0.79 eV.", "Between 0.5 and 5 eV, a small sphere of it in water absorbs with its most prominent peak at 0.77 eV, where its cross-section for each volume is 75 μm² per μm³ and ε is −3.4 + 1.1i. The sphere's plasmon needs ε₁ near −3.5 and a small ε₂.", "The remaining notes are on the crystal's structure and ground state.", "The Ir ions lie on a symmetry axis and, by a rough count from the net moment, may have their d level partly filled. Uniform strains that split it led to no clearly lower state, but no run started from a Jahn–Teller distortion that alternates from ion to ion. So r²SCAN could have missed a gap that needs such a distortion, or an order of the orbitals or charges.", "By the formula's charges, its Ir has four 5d electrons, and in an octahedron spin–orbit coupling usually leaves such an ion with no moment (J = 0). So the real crystal may well have no moments on Ir, and no order of them. In our tests K₂OsBr₆ and Ba₂YIrO₆ kept their moments even with the coupling, though both are really non-magnetic (Warzanowski et al., doi:10.1103/PhysRevB.108.125120, 2023; and Hammerath et al., arXiv:1707.06027, 2017)."]}, "run_times": {"this_property": ["r²SCAN single point with independent-particle optics (10 atoms, 1,024 k-points, 64 empty bands, k·p interpolation between the k-points, spin-polarised): 80 min on 4 vCPUs (Intel Xeon)."]}}